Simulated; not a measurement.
{"material": "amorphous SiO₂/largely crystalline HfO₂ with an oxide layer of 50% Dy and 50% In, at 3.6×10¹⁴ cations/cm²", "family": "thinner and thicker dipole layers between amorphous silica and largely crystalline hafnia", "design": {"dopant": "Dy", "codopant": "In", "share": 50, "cations": 4}, "added_cations_1e14_per_cm2": {"Dy": 1.81, "In": 1.81}, "method": "Learned potentials made this structure. NEP89 quenched the two films, and PET-MAD relaxed them, and then, with every mass set to 25 u, melted the middle of the stack at 5000 K, held it at 3200 K for 4.5 ps, cooled it to 1400 K in 9 ps and then to 100 K, and relaxed it. r²SCAN in our DFT code at 500 eV (PAW, Γ point, dipole correction) then relaxed it for up to 12 steps, towards 0.12 eV/Å. Atoms tagged 0 stayed where the potentials put them, and those tagged 2 moved as one body. The undoped stacks' and crystalline oxides' values were calculated beforehand in our DFT code, with the same PAW files. A threshold shift is the vacuum step of a blank, which is the same stack with a layer of HfO₂, less this stack's. The learned potential is poor for open 4f shells, so it melted Y in place of Dy, and only the DFT relaxation tells the two apart. There Dy is trivalent, with its 4f electrons held in the core, so their levels are left out of the gap. The blank's layer has as many cations as this one. What HSE06 adds to the blank is taken from a blank with eight. No cell was tested for whether bonds still join the silica to the hafnia.", "check_against_measurements": "At this dose the method failed its check. With La, Al and Y, mean shifts from the blank were 0.165 V off, where predicting no shift gives 0.166, though the three came out in the measured order. From the stack with no layer, which wasn't the check's zero, they were 0.05 V off. The measured values were interpolated or scaled from other doses, and the other elements and quantities are unchecked at this one. Measured with Dy alone, in other stacks: about −0.25 V from a 1 nm cap, of which an unknown share reached the interface (Van Elshocht et al., Journal of Vacuum Science and Technology B 27, 209, 2009). No measured shift was compared for In.", "limits": "There is no silicon channel, gate metal or fixed charge, and the layer was put at the interface by hand. The potentials have no explicit long-range electrostatics. PET-MAD's energies favour large dipoles more than r²SCAN's do, so it probably exaggerates differences between layers. The slab's free faces can set its gap. The melt's height is fixed by an assumed volume for each oxide, which the added thickness mostly repeats.", "note": "This is one small glass. Its step scatters from glass to glass by 0.6 to 1.2 V, depending on the layer, so only the mean of many is a prediction. A state's shares are as our DFT code divides it among the atoms, and another division would give other shares.", "caution": "Some of these results are doubtful; see the notes after them.", "zero_of_the_shifts": "The blank only adds HfO₂ to HfO₂, which should shift nothing, yet its vacuum step lies 0.21 ± 0.05 V from that of the stack with no layer, for an unknown cause. So the zero of these shifts is unsure by about that much, and those from the blank were mostly more negative than the measured ones. This layer's mean shift is negative from the blank and positive from the stack with no layer, so the calculation doesn't show which way it moves a threshold.", "threshold_shift_of_all_cells_V": {"mean": -0.118, "standard_error": 0.064, "cells": 128, "mean_from_the_stack_with_no_layer": 0.095}, "r2SCAN": {"vacuum_step_hafnia_less_silica_eV": -0.812, "slab_gap_eV": 1.942, "highest_filled_state_shares": {"Si": 0.0, "O": 0.95, "Hf": 0.05, "Dy": 0.0, "In": 0.0}, "lowest_empty_state_shares": {"Si": 0.02, "O": 0.44, "Hf": 0.03, "Dy": 0.0, "In": 0.51}, "threshold_shift_V": -0.349, "largest_force_left_eV_per_angstrom": 0.327, "dopants": {"Dy": {"effective_coordination_number": 5.36, "oxygen_bond_angstrom": 2.275, "share_of_its_oxygens_on_Si": 0.5, "share_of_its_oxygens_on_Hf": 0.75}, "In": {"effective_coordination_number": 3.82, "oxygen_bond_angstrom": 2.073, "share_of_its_oxygens_on_Si": 0.38, "share_of_its_oxygens_on_Hf": 0.88}}, "Si_O_Si_bridges": 41, "oxygens_on_one_Si": 14, "O_O_bonds": 0}, "structure_from_the_learned_potentials": {"cell_angstrom": [10.5, 10.5, 28.0], "elements": "Si Si O O Si O O Si O Si Si Si O O O O Si Si O O O O Si O O O O O Si O Si O O O O O Si O Si O Si O O O O O O O O O Si O Si Si Si Si O Si O O O O O Si Si O O O O O O Si O Hf O Hf O O O O O O O O O Hf O Hf Hf O O O O O O Hf Hf O Hf Hf O O O O O O Hf Hf O Hf Hf Hf O O Hf O Hf O O Hf O Hf O O Hf Hf O Hf O O O O O O Hf O O O O Hf O Hf O O O O Dy In O O Dy O O In", "tags": "0110000100011010001011010101101001010110101110000001011100011110110101012221211111212112122112121111211222211121222122222222121122211122112211111111111111", "positions_angstrom": [[4.136, 7.156, 6.411], [8.65, 5.148, 15.041], [7.798, 2.985, 11.25], [8.192, 3.64, 8.729], [0.783, 10.255, 6.063], [3.46, 0.611, 9.095], [5.888, 6.121, 8.629], [6.048, 7.397, 11.654], [10.328, 5.417, 8.008], [1.398, 2.364, 6.556], [1.23, 7.497, 5.982], [7.163, 10.05, 12.304], [9.148, 4.228, 13.804], [1.045, 3.868, 6.132], [2.745, 2.638, 10.414], [9.166, 0.664, 8.928], [3.33, 0.616, 7.487], [4.938, 7.411, 9.026], [7.786, 10.091, 13.755], [4.761, 0.127, 6.948], [9.24, 5.065, 10.93], [9.805, 7.555, 12.023], [5.347, 4.935, 7.607], [2.964, 0.257, 11.808], [4.253, 4.158, 8.516], [6.018, 8.871, 12.305], [7.31, 9.97, 7.164], [1.296, 6.287, 9.956], [8.814, 8.066, 10.837], [4.71, 5.647, 6.292], [8.824, 3.674, 10.228], [0.608, 2.029, 7.937], [0.932, 1.259, 5.427], [1.051, 0.587, 10.12], [3.703, 7.352, 7.97], [3.513, 5.037, 10.872], [5.804, 9.42, 7.232], [5.275, 3.017, 10.639], [2.249, 5.99, 11.239], [8.168, 1.87, 6.782], [10.49, 1.49, 9.325], [9.794, 10.191, 6.659], [6.936, 5.085, 15.029], [6.39, 0.966, 11.964], [6.03, 6.182, 12.748], [0.265, 6.257, 5.538], [1.03, 7.616, 7.611], [5.348, 8.243, 6.164], [2.071, 10.156, 7.081], [5.714, 8.797, 8.736], [7.937, 3.423, 7.156], [10.155, 2.76, 10.247], [8.584, 0.428, 7.406], [2.609, 0.979, 10.435], [3.938, 3.695, 10.05], [3.984, 9.225, 15.686], [6.418, 3.913, 6.979], [10.377, 4.962, 6.445], [2.784, 7.264, 5.554], [4.782, 7.335, 10.626], [3.53, 8.246, 16.928], [1.413, 4.961, 12.326], [2.501, 7.312, 12.071], [0.256, 6.779, 8.776], [6.351, 2.566, 11.753], [8.293, 9.591, 11.166], [2.973, 2.084, 6.858], [9.6, 7.74, 9.425], [0.846, 8.879, 5.212], [1.535, 7.747, 14.826], [8.918, 4.305, 6.201], [5.812, 4.937, 13.739], [3.496, 0.313, 22.724], [10.116, 7.31, 21.261], [5.982, 2.061, 20.961], [8.923, 5.706, 18.546], [5.98, 5.56, 20.968], [9.895, 7.377, 19.23], [0.16, 0.408, 14.49], [9.882, 3.868, 18.974], [4.772, 2.248, 17.03], [8.366, 0.283, 17.113], [0.731, 9.059, 20.968], [4.235, 5.018, 14.267], [0.728, 5.561, 20.974], [0.157, 7.397, 16.231], [4.195, 5.548, 16.915], [2.203, 2.062, 22.353], [6.424, 1.023, 16.962], [8.744, 3.81, 22.729], [8.705, 2.066, 20.765], [2.221, 0.879, 17.877], [10.364, 2.109, 16.881], [3.458, 2.068, 20.769], [8.839, 7.347, 17.101], [10.116, 3.811, 21.258], [9.104, 1.978, 18.529], [9.361, 4.762, 16.491], [10.008, 5.678, 12.626], [0.9, 3.87, 16.7], [5.981, 9.06, 20.966], [6.903, 8.95, 18.388], [0.217, 9.264, 16.903], [3.456, 9.059, 20.772], [3.494, 3.81, 22.727], [8.702, 5.56, 20.772], [2.202, 5.559, 22.358], [1.196, 0.513, 16.191], [1.87, 2.562, 15.376], [8.904, 9.053, 18.394], [2.202, 9.059, 22.356], [3.548, 2.053, 18.599], [8.744, 0.313, 22.719], [8.743, 7.31, 22.731], [7.451, 9.059, 22.354], [1.529, 6.235, 17.336], [10.119, 0.311, 21.252], [6.303, 3.809, 22.779], [3.453, 5.56, 20.771], [7.453, 2.062, 22.349], [3.493, 7.31, 22.726], [4.869, 0.311, 21.254], [6.306, 0.312, 22.779], [1.053, 3.809, 22.785], [3.24, 5.534, 18.669], [7.451, 5.559, 22.356], [1.61, 5.105, 15.156], [3.096, 6.539, 15.518], [1.056, 0.312, 22.779], [1.053, 7.313, 22.788], [6.303, 7.311, 22.781], [9.848, 0.252, 19.185], [4.81, 0.366, 19.053], [2.196, 3.736, 18.196], [4.865, 3.81, 21.254], [8.705, 9.057, 20.771], [7.218, 2.455, 18.211], [4.509, 7.153, 19.163], [0.731, 2.062, 20.966], [4.866, 7.308, 21.255], [4.109, 8.127, 14.483], [4.981, 8.94, 18.43], [5.284, 9.872, 16.397], [4.571, 3.976, 19.097], [9.415, 6.538, 14.593], [7.43, 7.197, 10.837], [5.967, 4.167, 17.236], [2.472, 3.778, 13.833], [7.084, 5.507, 18.345], [2.869, 10.275, 15.165], [2.333, 9.133, 13.146], [5.978, 3.47, 13.079], [7.098, 2.002, 15.449], [8.762, 0.88, 14.94]]}, "structure_after_r2SCAN": {"cell_angstrom": [10.5, 10.5, 28.0], "elements": "Si Si O O Si O O Si O Si Si Si O O O O Si Si O O O O Si O O O O O Si O Si O O O O O Si O Si O Si O O O O O O O O O Si O Si Si Si Si O Si O O O O O Si Si O O O O O O Si O Hf O Hf O O O O O O O O O Hf O Hf Hf O O O O O O Hf Hf O Hf Hf O O O O O O Hf Hf O Hf Hf Hf O O Hf O Hf O O Hf O Hf O O Hf Hf O Hf O O O O O O Hf O O O O Hf O Hf O O O O Dy In O O Dy O O In", "tags": "0110000100011010001011010101101001010110101110000001011100011110110101012221211111212112122112121111211222211121222122222222121122211122112211111111111111", "positions_angstrom": [[4.136, 7.156, 6.411], [8.204, 5.371, 14.737], [7.747, 3.205, 11.253], [8.192, 3.64, 8.729], [0.783, 10.255, 6.063], [3.46, 0.611, 9.095], [5.888, 6.121, 8.629], [5.965, 7.482, 11.612], [10.328, 5.417, 8.008], [1.398, 2.364, 6.556], [1.23, 7.497, 5.982], [7.153, 10.059, 12.215], [8.875, 4.407, 13.634], [1.045, 3.868, 6.132], [2.747, 2.591, 10.446], [9.166, 0.664, 8.928], [3.33, 0.616, 7.487], [4.938, 7.411, 9.026], [7.758, 9.981, 13.669], [4.761, 0.127, 6.948], [9.328, 5.18, 10.884], [9.957, 7.714, 11.923], [5.347, 4.935, 7.607], [2.878, 0.121, 11.74], [4.253, 4.158, 8.516], [5.928, 8.986, 12.149], [7.31, 9.97, 7.164], [1.369, 6.357, 9.912], [8.808, 8.072, 10.806], [4.71, 5.647, 6.292], [8.845, 3.778, 10.23], [0.608, 2.029, 7.937], [0.932, 1.259, 5.427], [1.011, 0.584, 10.109], [3.703, 7.352, 7.97], [3.53, 4.967, 10.857], [5.804, 9.42, 7.232], [5.296, 2.856, 10.415], [2.148, 5.753, 11.207], [8.168, 1.87, 6.782], [10.462, 1.52, 9.325], [9.794, 10.191, 6.659], [6.541, 5.154, 14.798], [6.515, 1.044, 11.916], [5.77, 6.304, 12.681], [0.265, 6.257, 5.538], [1.03, 7.616, 7.611], [5.348, 8.243, 6.164], [2.071, 10.156, 7.081], [5.714, 8.797, 8.736], [7.937, 3.423, 7.156], [10.116, 2.773, 10.257], [8.584, 0.428, 7.406], [2.586, 0.94, 10.418], [3.944, 3.622, 10.012], [3.334, 9.496, 15.216], [6.418, 3.913, 6.979], [10.377, 4.962, 6.445], [2.784, 7.264, 5.554], [4.68, 7.365, 10.601], [2.878, 8.528, 16.458], [1.23, 4.573, 11.969], [2.168, 6.874, 12.377], [0.256, 6.779, 8.776], [6.326, 2.613, 11.628], [8.276, 9.598, 11.072], [2.973, 2.084, 6.858], [9.556, 7.711, 9.38], [0.846, 8.879, 5.212], [0.882, 7.975, 14.495], [8.918, 4.305, 6.201], [5.458, 4.98, 13.505], [2.877, 0.663, 22.269], [9.497, 7.661, 20.806], [5.363, 2.412, 20.506], [8.292, 6.036, 18.153], [5.361, 5.911, 20.513], [9.325, 7.728, 18.746], [-0.326, 0.977, 14.065], [9.262, 4.197, 18.591], [4.176, 2.59, 16.576], [7.737, 0.632, 16.751], [0.112, 9.41, 20.513], [3.902, 5.007, 14.024], [0.11, 5.912, 20.519], [-0.487, 7.731, 15.948], [3.518, 5.87, 16.448], [1.584, 2.412, 21.898], [5.791, 1.33, 16.485], [8.126, 4.16, 22.274], [8.086, 2.417, 20.31], [1.656, 1.158, 17.471], [9.763, 2.447, 16.483], [2.839, 2.418, 20.314], [8.159, 7.714, 16.682], [9.497, 4.161, 20.803], [8.475, 2.328, 18.114], [8.856, 5.106, 16.217], [10.065, 5.783, 12.666], [0.335, 4.176, 16.312], [5.362, 9.41, 20.51], [6.22, 9.312, 17.933], [-0.426, 9.63, 16.474], [2.838, 9.409, 20.317], [2.875, 4.161, 22.272], [8.084, 5.91, 20.317], [1.583, 5.91, 21.902], [0.641, 0.803, 15.788], [1.472, 2.812, 15.226], [8.228, 9.417, 17.981], [1.583, 9.41, 21.901], [2.95, 2.386, 18.155], [8.126, 0.664, 22.264], [8.124, 7.661, 22.276], [6.832, 9.41, 21.898], [0.892, 6.429, 16.864], [9.5, 0.662, 20.797], [5.684, 4.16, 22.323], [2.834, 5.91, 20.316], [6.834, 2.412, 21.894], [2.874, 7.66, 22.271], [4.25, 0.662, 20.799], [5.687, 0.663, 22.324], [0.434, 4.16, 22.33], [2.601, 5.881, 18.224], [6.832, 5.91, 21.901], [1.022, 5.29, 14.515], [2.49, 6.772, 14.951], [0.437, 0.662, 22.324], [0.434, 7.663, 22.333], [5.684, 7.662, 22.326], [9.237, 0.596, 18.746], [4.206, 0.722, 18.612], [1.576, 4.041, 17.834], [4.246, 4.161, 20.798], [8.086, 9.407, 20.315], [6.625, 2.84, 17.653], [3.862, 7.494, 18.701], [0.112, 2.413, 20.51], [4.247, 7.659, 20.8], [3.503, 8.381, 14.033], [4.294, 9.288, 17.972], [4.588, 10.212, 15.938], [3.958, 4.334, 18.644], [8.915, 6.772, 14.267], [7.417, 7.204, 10.926], [5.315, 4.536, 16.844], [2.223, 3.736, 13.618], [6.458, 5.88, 17.936], [2.168, 10.464, 14.654], [1.626, 9.096, 12.713], [5.681, 3.564, 12.792], [6.455, 2.101, 14.879], [8.271, 1.207, 14.627]]}, "notes_on_the_results": {"known_limit": "Where our DFT code holds a lanthanide's 4f shell in the core, it uses pslibrary's PAW files with an added f projector. That projector was set by agreement with VASP, so a repeat in VASP isn't wholly independent. "}, "run_times": ["melt and quench of 2 cells with the learned potential PET-MAD, 64 runs (154 atoms): 1,740 to 5,097 s each on 4 vCPUs (AMD EPYC, Intel Xeon).", "r²SCAN relaxation in our DFT code, 128 runs (154 atoms): 79 to 1,364 s each on 16 vCPUs (AMD EPYC, Intel Xeon).", "HSE06 single point in our DFT code, 4 runs (154 atoms): 399 to 471 s each on 16 vCPUs (AMD EPYC)."]}